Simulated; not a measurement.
{"material": "amorphous SiO₂/largely crystalline HfO₂ with an oxide layer of 75% Pb and 25% Ce", "family": "dipole layers between amorphous silica and largely crystalline hafnia", "design": {"dopant": "Pb", "codopant": "Ce", "share": 25}, "added_cations_1e14_per_cm2": {"Ce": 1.81, "Pb": 5.44}, "method": "Learned potentials made this structure. NEP89 quenched the two films, and PET-MAD relaxed them, and then, with every mass set to 25 u, melted the middle of the stack at 5000 K, held it at 3200 K for 4.5 ps, cooled it to 1400 K in 9 ps and then to 100 K, and relaxed it. r²SCAN at 500 eV (PAW, Γ point, dipole correction) then relaxed it for up to 12 steps, towards 0.12 eV/Å. Atoms tagged 0 stayed where the potentials put them, and those tagged 2 moved as one body. The undoped stacks' and crystalline oxides' values were calculated beforehand in the DFT code, with the same PAW files. A threshold shift is the vacuum step of a blank, which is the same stack with a layer of HfO₂, less this stack's.", "check_against_measurements": "This method missed its check: for six elements, differences between mean shifts were 0.32 V off, where 0.25 was allowed and predicting no change gives 0.44. That supports a large change's direction, and not its size. The other quantities are unchecked. No measured shift was compared for Ce. No measured shift was compared for Pb.", "limits": "There is no silicon channel, gate metal or fixed charge, and the layer was put at the interface by hand. The potentials have no explicit long-range electrostatics. PET-MAD's energies favour large dipoles more than r²SCAN's do, so it probably exaggerates differences between layers. The slab's free faces can set its gap. The melt's height is fixed by an assumed volume for each oxide, which the added thickness mostly repeats.", "note": "This is one small glass. Its step scatters from glass to glass by 0.6 to 1.2 V, depending on the layer, so only the mean of many is a prediction. A state's shares are as the DFT code divides it among the atoms, and another division would give other shares.", "zero_of_the_shifts": "The blank only adds HfO₂ to HfO₂, which should shift nothing, yet its vacuum step lies 0.26 ± 0.05 V from that of the stack with no layer, for an unknown cause. So the zero of these shifts is unsure by about that much, and those from the blank were mostly more negative than the measured ones.", "threshold_shift_of_all_cells_V": {"mean": -0.707, "standard_error": 0.065, "cells": 122, "mean_from_the_stack_with_no_layer": -0.448}, "r2SCAN": {"vacuum_step_hafnia_less_silica_eV": -1.3, "slab_gap_eV": 1.414, "highest_filled_state_shares": {"Si": 0.01, "O": 0.72, "Hf": 0.03, "Pb": 0.24, "Ce": 0.0}, "lowest_empty_state_shares": {"Si": 0.0, "O": 0.03, "Hf": 0.0, "Pb": 0.0, "Ce": 0.96}, "threshold_shift_V": -0.096, "largest_force_left_eV_per_angstrom": 0.114, "dopants": {"Ce": {"effective_coordination_number": 3.9, "oxygen_bond_angstrom": 2.162, "share_of_its_oxygens_on_Si": 0.17, "share_of_its_oxygens_on_Hf": 0.5}, "Pb": {"effective_coordination_number": 3.41, "oxygen_bond_angstrom": 2.304, "share_of_its_oxygens_on_Si": 0.26, "share_of_its_oxygens_on_Hf": 0.79}}, "Si_O_Si_bridges": 43, "oxygens_on_one_Si": 10, "O_O_bonds": 0}, "structure_from_the_learned_potentials": {"cell_angstrom": [10.5, 10.5, 29.0], "elements": "Si O O Si O O O O O O O O O O Si O O O O Si O Si O Si O O O Si O O Si O Si Si O O O O O Si O O Si Si Si Si Si O O O O O O Si Si O O O Si Si Si Si O O O O O O Si Si O O O O Hf O O Hf Hf O O Hf O O O O O Hf Hf O O Hf Hf O O Hf O O O O O Hf O O O Hf Hf Hf O O Hf O O O Hf O O O O O O O O Hf O Hf Hf Hf Hf O O O O O O O O Hf Hf Hf Hf O O O O O O Pb O Pb Pb Pb O O Pb Pb Ce Ce O O O O", "tags": "100111110011010010000000101011011001100100010100000110010011110011111001221221222221111112221121211121212221121212221122112211212111221212221111111111111111111111", "positions_angstrom": [[5.677, 4.916, 9.546], [6.033, 1.217, 6.063], [3.886, 8.082, 8.379], [3.688, 5.498, 11.535], [8.954, 0.575, 12.422], [0.138, 7.132, 11.395], [9.782, 0.474, 9.767], [7.217, 4.731, 9.992], [4.447, 2.524, 7.789], [1.002, 2.716, 5.026], [3.468, 3.885, 11.779], [6.705, 10.027, 12.267], [8.086, 0.843, 7.749], [1.58, 8.231, 9.564], [3.244, 1.565, 8.319], [6.092, 9.52, 7.595], [2.287, 5.978, 10.9], [9.304, 9.105, 7.798], [6.905, 5.936, 5.791], [1.547, 9.244, 5.63], [5.449, 5.414, 8.042], [9.769, 4.477, 8.259], [0.288, 3.91, 7.158], [2.596, 6.413, 5.753], [6.437, 7.667, 11.898], [10.462, 9.365, 5.351], [7.778, 9.302, 9.953], [6.982, 0.121, 6.765], [2.047, 8.379, 14.766], [4.813, 5.924, 10.446], [2.14, 1.703, 5.641], [9.116, 3.298, 9.144], [2.991, 9.051, 13.602], [4.805, 9.402, 8.566], [7.857, 9.764, 5.697], [5.068, 3.478, 9.857], [2.502, 8.478, 12.126], [8.753, 5.523, 7.568], [1.642, 5.239, 5.155], [4.084, 2.693, 10.829], [5.622, 3.816, 5.89], [9.032, 7.354, 5.734], [8.516, 5.862, 6.004], [6.501, 9.079, 10.992], [4.952, 2.414, 6.239], [10.212, 0.576, 11.349], [9.152, 8.893, 6.162], [4.192, 6.049, 5.733], [2.104, 0.169, 5.089], [2.278, 7.878, 5.048], [9.487, 4.816, 5.143], [2.991, 1.947, 9.87], [0.677, 1.763, 11.72], [5.515, 5.344, 6.406], [2.284, 7.912, 8.13], [5.193, 9.4, 10.13], [2.138, 6.531, 7.308], [2.01, 1.713, 7.277], [8.699, 10.213, 8.854], [1.234, 8.324, 11.141], [0.665, 5.641, 10.868], [7.978, 3.298, 10.307], [3.814, 0.082, 8.157], [1.738, 9.137, 7.233], [0.155, 5.358, 9.352], [0.263, 9.548, 11.649], [4.336, 6.121, 12.885], [4.888, 1.72, 11.828], [5.44, 7.276, 13.255], [0.465, 4.179, 5.568], [3.65, 2.209, 5.291], [4.55, 8.547, 13.717], [7.334, 10.086, 23.908], [2.086, 3.075, 23.925], [7.63, 4.704, 19.678], [2.086, 10.08, 23.913], [4.529, 6.572, 23.974], [2.046, 8.271, 19.845], [5.958, 3.075, 22.433], [9.773, 3.079, 23.971], [7.333, 3.082, 23.901], [0.713, 10.08, 22.441], [9.775, 6.582, 23.965], [3.508, 7.546, 17.344], [9.05, 6.82, 13.865], [8.619, 6.473, 20.112], [6.149, 3.143, 20.286], [7.012, 1.507, 12.269], [4.863, 3.17, 18.471], [2.086, 6.582, 23.924], [4.529, 3.07, 23.969], [0.715, 3.081, 22.45], [2.146, 4.791, 19.812], [0.976, 5.1, 18.193], [10.098, 4.83, 22.156], [7.084, 1.37, 19.608], [2.122, 8.328, 21.961], [8.668, 2.869, 19.795], [6.414, 6.856, 14.468], [0.954, 8.138, 18.17], [7.37, 8.329, 21.956], [1.818, 7.13, 16.255], [10.097, 8.331, 22.15], [0.798, 6.545, 20.33], [2.125, 4.832, 21.968], [8.628, 8.33, 23.538], [3.378, 1.322, 23.546], [7.324, 8.152, 19.754], [6.056, 4.89, 18.327], [7.372, 4.838, 21.952], [2.845, 1.075, 19.887], [4.529, 10.072, 23.972], [8.833, 0.377, 19.047], [9.775, 10.08, 23.964], [8.625, 1.33, 23.535], [7.369, 1.331, 21.95], [0.926, 10.184, 20.388], [6.065, 6.599, 20.287], [10.097, 1.333, 22.151], [4.842, 1.323, 22.15], [3.299, 6.629, 19.993], [6.032, 8.03, 18.144], [4.847, 4.826, 22.158], [3.378, 8.322, 23.547], [8.685, 8.165, 18.182], [4.736, 6.465, 18.598], [8.625, 4.83, 23.538], [10.029, 6.507, 18.585], [5.96, 10.076, 22.439], [3.326, 3.062, 19.925], [1.37, 1.409, 18.57], [3.523, 4.796, 18.195], [2.122, 1.335, 21.962], [4.846, 8.324, 22.156], [4.701, 1.186, 19.004], [7.335, 6.581, 23.917], [6.481, 9.983, 20.253], [0.716, 6.581, 22.447], [5.964, 6.576, 22.444], [3.381, 4.823, 23.552], [10.291, 1.542, 19.806], [8.585, 5.252, 17.887], [3.391, 9.625, 19.371], [4.52, 2.952, 16.482], [8.451, 8.934, 15.195], [0.774, 3.214, 20.414], [2.956, 0.122, 13.807], [4.639, 9.692, 17.419], [8.304, 3.237, 11.933], [10.238, 3.066, 13.219], [2.082, 3.68, 16.542], [9.855, 9.763, 17.196], [6.758, 2.153, 17.808], [7.157, 1.906, 10.265], [6.695, 3.328, 15.851], [3.928, 2.051, 13.957], [8.802, 8.589, 13.096], [8.138, 6.89, 15.905], [6.351, 1.959, 14.11], [2.263, 5.477, 15.445], [10.221, 6.874, 16.394], [0.313, 4.577, 11.936]]}, "structure_after_r2SCAN": {"cell_angstrom": [10.5, 10.5, 29.0], "elements": "Si O O Si O O O O O O O O O O Si O O O O Si O Si O Si O O O Si O O Si O Si Si O O O O O Si O O Si Si Si Si Si O O O O O O Si Si O O O Si Si Si Si O O O O O O Si Si O O O O Hf O O Hf Hf O O Hf O O O O O Hf Hf O O Hf Hf O O Hf O O O O O Hf O O O Hf Hf Hf O O Hf O O O Hf O O O O O O O O Hf O Hf Hf Hf Hf O O O O O O O O Hf Hf Hf Hf O O O O O O Pb O Pb Pb Pb O O Pb Pb Ce Ce O O O O", "tags": "100111110011010010000000101011011001100100010100000110010011110011111001221221222221111112221121211121212221121212221122112211212111221212221111111111111111111111", "positions_angstrom": [[5.65, 4.939, 9.548], [6.033, 1.217, 6.063], [3.886, 8.082, 8.379], [3.641, 5.516, 11.522], [8.981, 0.599, 12.317], [0.134, 7.269, 11.384], [9.812, 0.494, 9.708], [7.188, 4.766, 10.009], [4.447, 2.524, 7.789], [1.002, 2.716, 5.026], [3.439, 3.896, 11.755], [6.742, 10.013, 12.246], [8.086, 0.843, 7.749], [1.543, 8.228, 9.52], [3.244, 1.565, 8.319], [6.092, 9.52, 7.595], [2.22, 5.985, 10.933], [9.304, 9.105, 7.798], [6.905, 5.936, 5.791], [1.547, 9.244, 5.63], [5.449, 5.414, 8.042], [9.769, 4.477, 8.259], [0.288, 3.91, 7.158], [2.596, 6.413, 5.753], [6.415, 7.653, 11.865], [10.462, 9.365, 5.351], [7.813, 9.301, 9.97], [6.982, 0.121, 6.765], [1.969, 8.548, 14.504], [4.74, 5.939, 10.409], [2.14, 1.703, 5.641], [9.098, 3.311, 9.139], [3.036, 9.155, 13.429], [4.805, 9.402, 8.566], [7.857, 9.764, 5.697], [5.046, 3.499, 9.84], [2.623, 8.539, 11.95], [8.753, 5.523, 7.568], [1.642, 5.239, 5.155], [4.067, 2.711, 10.803], [5.622, 3.816, 5.89], [9.032, 7.354, 5.734], [8.516, 5.862, 6.004], [6.507, 9.063, 10.98], [4.952, 2.414, 6.239], [10.25, 0.674, 11.27], [9.152, 8.893, 6.162], [4.192, 6.049, 5.733], [2.104, 0.169, 5.089], [2.278, 7.878, 5.048], [9.487, 4.816, 5.143], [2.975, 1.948, 9.864], [0.63, 1.931, 11.618], [5.515, 5.344, 6.406], [2.284, 7.912, 8.13], [5.21, 9.415, 10.124], [2.138, 6.531, 7.308], [2.01, 1.713, 7.277], [8.706, 10.219, 8.84], [1.279, 8.409, 11.085], [0.594, 5.725, 10.894], [7.947, 3.328, 10.284], [3.814, 0.082, 8.157], [1.738, 9.137, 7.233], [0.112, 5.381, 9.381], [0.404, 9.693, 11.602], [4.313, 6.144, 12.85], [4.906, 1.742, 11.773], [5.42, 7.289, 13.222], [0.465, 4.179, 5.568], [3.65, 2.209, 5.291], [4.56, 8.597, 13.648], [7.516, 10.403, 23.488], [2.268, 3.392, 23.506], [7.787, 5.007, 19.299], [2.268, 10.396, 23.493], [4.711, 6.889, 23.554], [2.231, 8.597, 19.445], [6.14, 3.392, 22.014], [9.955, 3.396, 23.552], [7.515, 3.399, 23.482], [0.895, 10.397, 22.022], [9.957, 6.899, 23.545], [3.643, 7.831, 16.938], [8.889, 6.879, 13.685], [8.777, 6.78, 19.744], [6.328, 3.462, 19.868], [6.997, 1.499, 12.195], [5.038, 3.489, 18.08], [2.267, 6.899, 23.504], [4.711, 3.387, 23.549], [0.897, 3.398, 22.031], [2.319, 5.103, 19.402], [1.189, 5.5, 17.745], [10.28, 5.147, 21.736], [7.29, 1.688, 19.17], [2.304, 8.644, 21.542], [8.849, 3.195, 19.404], [6.31, 6.843, 14.483], [1.097, 8.462, 17.802], [7.552, 8.646, 21.537], [1.904, 7.264, 15.971], [10.278, 8.648, 21.73], [0.98, 6.858, 19.93], [2.307, 5.149, 21.549], [8.81, 8.647, 23.119], [3.56, 1.639, 23.127], [7.472, 8.46, 19.351], [6.241, 5.216, 17.9], [7.554, 5.154, 21.533], [3.043, 1.39, 19.474], [4.71, 10.389, 23.552], [9.033, 0.746, 18.547], [9.957, 10.397, 23.545], [8.807, 1.647, 23.116], [7.55, 1.648, 21.53], [1.113, 10.5, 19.965], [6.218, 6.913, 19.87], [10.279, 1.65, 21.732], [5.024, 1.64, 21.73], [3.473, 6.945, 19.581], [6.224, 8.299, 17.686], [5.029, 5.143, 21.739], [3.559, 8.639, 23.128], [8.856, 8.487, 17.836], [4.893, 6.767, 18.177], [8.807, 5.147, 23.119], [10.196, 6.846, 18.245], [6.141, 10.393, 22.019], [3.517, 3.38, 19.539], [1.579, 1.728, 18.151], [3.692, 5.099, 17.796], [2.304, 1.652, 21.542], [5.027, 8.641, 21.736], [4.87, 1.498, 18.562], [7.517, 6.898, 23.498], [6.683, 10.3, 19.816], [0.898, 6.898, 22.027], [6.146, 6.893, 22.024], [3.562, 5.14, 23.132], [10.487, 1.85, 19.368], [8.758, 5.565, 17.518], [3.597, 9.921, 18.973], [4.697, 3.306, 16.097], [8.516, 9.116, 14.876], [0.952, 3.544, 19.975], [3.023, 0.223, 13.602], [4.783, 9.951, 16.973], [8.258, 3.246, 11.911], [10.177, 3.128, 13.192], [2.248, 3.912, 16.157], [10.037, 10.003, 16.706], [6.931, 2.498, 17.402], [7.136, 1.933, 10.202], [6.845, 3.617, 15.444], [3.976, 2.142, 13.892], [8.904, 8.676, 12.89], [8.159, 7.048, 15.742], [6.377, 1.985, 14.024], [2.372, 5.682, 15.028], [10.318, 7.174, 16.071], [0.138, 4.766, 12.025]]}, "run_times": ["melt and quench of 2 cells with the learned potential PET-MAD, 64 runs (162 atoms): 2,190 to 7,304 s each on 4 vCPUs (AMD EPYC, Intel Xeon).", "r²SCAN relaxation, 128 runs (162 atoms): 320 to 14,587 s each on 16 vCPUs (AMD EPYC, Intel Xeon).", "HSE06 single point, 3 runs (162 atoms): 591 to 923 s each on 16 vCPUs (AMD EPYC)."]}